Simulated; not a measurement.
{"formula": "LaScNi2Ga2", "space_group": "P-3m1", "property": "surface energy and work function", "of": {"face": "(1 0 -1 1)", "termination": "half a plane of Sc, with Ni at 0.48 Å beneath it as cut"}, "method": {"name": "r²SCAN on a slab", "program": "dft", "known_error": "In our r²SCAN tests, work functions were 0.2 eV too low on average and up to 0.7 (37 faces of 16 crystals), and five elements' mean surface energies within 21% of measurement; compounds' are untested."}, "notes": ["The slab has no spin, so any moment that Ni would take up at the face is left out.", "The surface stress is rough: in our test on one face of a metal, it went from 0.8 to 1.9 N/m with the mesh and the thickness.", "The cut leaves half of one plane on each side, and a face that ends in a whole plane can have very different values.", "The cut breaks 11.9 La–Ni (3.30 Å), 8.9 Sc–Ga (2.82 Å), 8.9 Sc–Ni (2.79 Å), 5.9 La–Ga (3.26 Å), 5.9 Ni–Ga (2.47 Å) and 3.0 La–Sc (3.48 Å) bonds per nm², for the two new faces together.", "The slab is bare and stoichiometric. A learned potential (PET-OMat) chose its cut and starting positions, from which r²SCAN relaxed it. A reconstruction may have been missed, and no other thickness was tried."], "values": {"surface_energy_J_per_m2": 1.31, "work_function_eV": 3.18, "tensile_surface_stress_averaged_over_directions_N_per_m": 0.3, "outer_atoms_move_out_from_slab_middle_A": {"Sc": -0.03}}, "structure": {"cell": {"a": 4.274, "c": 6.969}, "sites": [["La", "1a", 0, 0, 0], ["Sc", "1b", 0, 0, 0.5], ["Ni", "2d", "1/3", "2/3", 0.3138], ["Ga", "2d", "1/3", "2/3", 0.6953]], "relaxed_in": "r²SCAN", "starting_structure": "a calculated one from the Alexandria database", "slab": {"atoms": 60, "thickness_A": 16.3, "surface_cell": {"a": 4.27, "b": 15.78, "gamma": 90.0}}}, "ground_state": {"method": "r²SCAN", "program": "dft", "energy_above_hull_meV_per_atom": 32, "magnetic_order": "none"}, "notes_on_the_results": {"notes": ["Another cut of this face gives 1.34 J/m², as the mean of its two sides."]}, "run_times": {"this_property": ["The learned potential PET-OMat, first guess at the structure, which DFT may not use (6 atoms): 10 s on 4 vCPUs (AMD EPYC).", "The learned potential PET-OMat, screening and relaxations of candidate slabs, 4 runs (at most 112 atoms): from 40 s (1 face) to 5.2 min (12 faces) on 16 vCPUs, summing to 7.6 min.", "r²SCAN relaxation in a fixed cell, 6 runs (cell with vacuum): from 16 s (12 atoms, 81 k-points, 8 steps) to 2.9 min (30 atoms, 45 k-points, 6 steps) on 16 vCPUs, summing to 10 min.", "r²SCAN single point, 4 runs: from 22 s (6 atoms, 1,690 k-points) to 1.9 min (6 atoms, 1,872 k-points) on 4 vCPUs (Intel Xeon), summing to 4.4 min.", "r²SCAN single point, 8 runs: from 52 s (12 atoms, 1,040 k-points) to 3.3 min (48 atoms, 52 k-points, cell with vacuum) on 16 vCPUs, summing to 12 min.", "Together these used 8.4 vCPU-hours.", "These runs were for 6 cuts of its faces together."]}}